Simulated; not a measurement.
{"property": "core-level binding energies and their shifts (XPS)", "surface": "Ru(0001), with a quarter layer of O in hcp hollows (2×2)", "species": "C6H6 (benzene), adsorbed whole. 6 of its C are each bonded to 1 Ru of the surface.", "structure_from": "r²SCAN+rVV10 in our DFT code relaxed it, after a search with a learned potential. It's the lowest structure found in which the adsorbate stays whole, and its reactions, which may lead lower, weren't searched for. In that functional it lies at -1.16 eV from the clean slab and the free adsorbate.", "series": ["Core levels after adsorption of substituted benzenes on Ru(0001), with a quarter layer of O in hcp hollows (2×2), changing the substituent", "Core levels after adsorption of aromatic rings on Ru(0001), with a quarter layer of O in hcp hollows (2×2), changing the ring", "Core levels after adsorption of C6H6 on metals with adsorbed O, changing the metal, with its usual cover of O", "Core levels after adsorption of C6H6 on the metals, nitrides and oxides that meet in selective deposition, changing the surface", "Core levels after adsorption of C6H6 on Ru(0001), changing how the surface is ended"], "slab": "The slab was cut from the bulk crystal, with 4 atomic layers. The lowest 2 are held at the bulk's places. Here its cell has 64 Ru, 4 O, 6 C and 6 H in all, on 1.01 nm², which makes 0.99 of the added species per nm².", "definition": "A binding energy is the energy that takes one electron out of that atom's core shell, with the other electrons relaxed and the nuclei held, as in the main line of an X-ray photoelectron spectrum (XPS). It counts from the Fermi level. For a shift from a gas, the clean face's work function is added. A shift is this line less the other, so that a positive one is a higher binding energy. Its initial-state part is the change in the depth of the shell's Kohn–Sham level without a hole, and its final-state part is the rest, which is negative where the hole is better screened. Satellites, multiplets and vibrations are left out.", "method": "Plane-wave PAW DFT in VASP 6.6.1, in r²SCAN, RPBE and PBEsol, all on that one structure, with a cutoff of 450 eV, real-space projectors, Gaussian smearing of 0.15 eV, a shifted 3×3 mesh, and the Coulomb kernel cut off across the vacuum. The PAW files are Ru, O, C and H. Each energy is the difference of two self-consistent total energies, with and without the hole (ΔSCF). The hole is spherical and has no spin, and the rest of the core is frozen. The runs have no spin. The electron goes to the Fermi level. Our own classical correction, for a charge and its mirror image with the calculated dipole, takes out the repulsion of the hole's periodic images. Charges are Bader's, from critic2, and count the hole's own. They're only a rough guide to a shift, since a hole makes its atom's basin swell, and the border between two atoms of one element moves easily. So a species' gain of Bader electrons overstates what the hole draws from the slab, most of all where its atom is bonded to the surface. A bond here is a distance within about 0.4 Å of the sum of two covalent radii.", "scale": "The calculation gives only differences, so each functional is made to match one measured line of each element, which no shift depends on: C 1s at 290.84 eV in CH4 gas (as given by Wang and Chong, 2025); Ru 3d5/2 at 280 eV from the Fermi level in ruthenium (as given by the X-Ray Data Booklet).", "known_errors": "Our lab check was on faces of metals, clean and with atoms or small molecules. r²SCAN missed 19 measured shifts of the substrate's own top atoms by 0.07 eV on average, or 20% of their mean size (RPBE by 0.06 eV and PBEsol by 0.06 eV), and by 0.1 at most, and had the right sign in 15 of the 15 of 0.2 eV or more. It missed 34 binding energies by 0.20 eV on average, or 0.05% (RPBE by 0.26 eV and PBEsol by 0.27 eV), and by 0.7 at most. In a change of those from one species or surface to another it missed by 0.29 eV, or 23% of the changes' mean size. That met our own marks. It had no case like this one, with such a species on this sort of substrate, so these values' errors may be larger. On the molecules by which we chose the PAW files, r²SCAN's shifts differed on average from those of all-electron PySCF, whose whole core relaxes, by 0.05 eV for C (1%; 10 molecules; 0.03 eV in the final-state part alone) and 0.34 eV for Ru (5%; 3 molecules; 0.07 eV in the final-state part alone). In tests on Al, Cu or Ru, a line moved by 0.02 eV on average and 0.07 at most with the holes twice as far apart, at the same coverage (6 holes, in PBEsol); by 0.01 eV on average and 0.02 at most with a finer k-mesh (6 holes, in PBEsol); by 0.04 eV on average and 0.14 at most with a cutoff of 600 eV and exact projectors (6 holes, in r²SCAN). At the top of a tall species the holes' distance moved one by 0.11 eV. No thicker slab of a metal was tested. No shift of a surface species from a free molecule was checked against measurements, and such a one also has the error of the face's vacuum level. The lines are for this coverage, and include the field of the species in the other cells. In three PBEsol tests outside metals, a quarter of the coverage moved a line by 0.14 to 0.37 eV, or 14 to 27% of the species' change to the vacuum level. A line also depends on its structure: bonds 0.02 Å shorter moved one molecule's Hf 4f by 0.22 eV.", "substrate": {"about": "Its own lines are of a hole in a supercell of 96 atoms of the bulk crystal, at the slab's calculated lattice. The scales' crystals have lattices of their own, so even a pure metal's line can differ a little from the one that sets its scale.", "binding_energy_eV": {"Ru 3d5/2": {"r²SCAN": 279.99, "RPBE": 280.0, "PBEsol": 279.99}}, "clean_face's_work_function_eV": {"r²SCAN": 5.21, "RPBE": 5.02, "PBEsol": 5.3}, "work_function_with_the_species_in_r²SCAN_eV": 4.22}, "lines": [{"line": "C 1s", "atom": "C1", "which_is": "C in C6H6, bonded to H and 2 C, and to Ru of the surface", "atoms_like_it_with_itself": 6, "bond_lengths_ang": {"H": [1.08], "C": [1.42, 1.44], "surface Ru": [2.21]}, "height_over_the_clean_face's_outermost_heavy_atom_ang": 1.2, "binding_energy_eV": {"r²SCAN": 284.15, "RPBE": 284.16, "PBEsol": 284.24}, "shifts": [{"from": "free C6H6's C bonded to H and 2 C", "eV": {"r²SCAN": -0.96, "RPBE": -1.05, "PBEsol": -0.86}, "initial-state_part_in_r²SCAN_eV": 1.88, "final-state_part_in_r²SCAN_eV": -2.84}], "in_r²SCAN": {"bader_charge_without_and_with_the_hole_e": [-0.11, -1.22], "species'_gain_of_bader_electrons_with_the_hole": 0.84, "correction_for_the_hole's_images_already_included_eV": -0.01}}, {"line": "Ru 3d5/2", "atom": "Ru2", "which_is": "surface Ru bonded to O and 9 Ru, and to 2 C of the species", "atoms_like_it_with_itself": 3, "bond_lengths_ang": {"O": [2.07], "Ru": "2.72 to 2.81", "species C": [2.21, 2.21]}, "height_over_the_clean_face's_outermost_heavy_atom_ang": -0.9, "binding_energy_eV": {"r²SCAN": 280.07, "RPBE": 280.07, "PBEsol": 280.08}, "shifts": [{"from": "the substrate's own line", "eV": {"r²SCAN": 0.07, "RPBE": 0.08, "PBEsol": 0.09}, "initial-state_part_in_r²SCAN_eV": 0.05, "final-state_part_in_r²SCAN_eV": 0.02}], "in_r²SCAN": {"bader_charge_without_and_with_the_hole_e": [0.28, -0.03], "correction_for_the_hole's_images_already_included_eV": 0.0}}], "agreement_of_the_functionals": {"shifts_whose_sign_they_agree_on": 1, "shifts_whose_sign_they_disagree_on": 0, "other_shifts_within_0.1_eV_of_zero_in_one_or_more": 1, "their_mean_span": "0.10 eV, or 19% of the shifts' mean size"}, "clean_face's_top_atoms'_binding_energies_in_r²SCAN_eV": ["Ru bonded to O and 9 Ru, 1.1 Å deep: 280.10", "Ru bonded to 9 Ru, 1.2 Å deep: 279.49", "Ru bonded to 12 Ru, 3.2 Å deep: 280.20"], "structure": {"about": "In Å, with z along the outward normal. The atoms with lines are numbered, and the rest of the species and the slab's nearest atoms follow.", "cell_ang": [[10.788, 0.0, 0.0], [-5.394, 9.343, 0.0], [0.0, 0.0, 19.0]], "atoms": ["C1 0.00 0.00 0.00", "Ru2 -0.72 -0.34 -2.07", "C -1.44 2.47 0.00", "C -2.14 1.24 0.00", "C -1.42 0.00 0.00", "C 0.72 1.25 0.00", "C 0.00 2.48 0.00", "H -1.95 3.37 0.32", "H -3.18 1.23 0.32", "H -1.94 -0.90 0.32", "H 0.53 -0.89 0.32", "H 1.75 1.24 0.32", "H 0.51 3.38 0.32", "O -0.71 -2.20 -1.15", "Ru 0.65 2.03 -2.07", "Ru -2.08 2.03 -2.07", "O 1.70 -6.39 -1.14", "O 2.27 2.96 -1.15", "Ru -3.42 -0.32 -2.38", "Ru 1.99 -0.32 -2.39", "Ru -2.02 0.48 -4.36", "Ru 0.60 0.48 -4.37", "Ru -2.16 -2.72 -2.34", "Ru 0.73 -2.72 -2.34", "Ru -0.71 -1.86 -4.43", "Ru 4.68 -4.98 -2.38", "Ru 1.97 -4.87 -2.34", "Ru 3.44 1.97 -2.34", "Ru -3.40 -4.87 -2.34", "Ru 5.92 1.97 -2.34"]}, "run_times": ["the ground state of a slab in VASP, in PBEsol and then RPBE and then r²SCAN (80 atoms): 3,230 s on 16 vCPUs (AMD EPYC).", "a core hole of a slab in VASP, in PBEsol and then RPBE and then r²SCAN, 2 runs (80 atoms): 1,375 to 1,638 s each on 16 vCPUs (AMD EPYC)."]}